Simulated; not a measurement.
{"material": "amorphous Sb₄₀Se₆₀", "family": "infrared chalcogenide glasses", "design": {"base": "Se", "second": "Sb", "second_percent": 40, "third": null, "third_percent": 0, "fourth": null, "fourth_percent": 0}, "nominal_atomic_percent": {"Sb": 40.0, "Se": 60.0}, "method": "One cell of this glass, which learned potentials quenched from the melt and DFT then relaxed. One cell's values scatter about the glass's. The melts were cooled under a load, which was chosen to bring six trial glasses near their measured densities. So fast a quench leaves more disorder than a real glass has, and the composition may really crystallise or unmix. VASP then calculated the cells in r²SCAN+rVV10 at one k-point, without spin. A cell counts as relaxed if no force is over 0.15 eV/Å. A learned potential proposes how the ions follow a strain or a field, and directions in which it slides are pinned. That can leave one cell's modulus a fifth too high. The moduli are Voigt's averages, an upper bound. Neighbours are counted within 0.4 Å of the sum of their covalent radii but not across four-membered rings, and their means are over the atoms. The mean bond length averages each kind of bond's median. The formation energy is from the elements' crystals and molecules, whose runs had their own cutoff and k-meshes, with no correction. The electrons' responses are plain r²SCAN's. The spectrum is of independent electrons on a finer mesh, with the empty bands raised by HSE06's shift. Tauc's line is fitted where α is 100,000 to 400,000 per cm. The index is at 1550 nm, from that spectrum alone. The index leaves out the defects' absorption, below the Tauc gap or under 0.25 eV in r²SCAN. A nearly gapless cell's index can be a fifth from the others'.", "check_against_measurements": {"summary": "Against measurements on chalcogenide films and glasses, this method's mean error, and its root-mean-square error in a change, were: density 3% low and 4% (32 cases, and 1 with no value); Young's modulus 14% low and 20% (32 cases); index 7% high and 11% (18 cases); dielectric constant κ 4% high and 24% (8 cases, and 2 with no value); Tauc gap 22% low and 29% (27 cases). Over amorphous materials of all sorts, they were 1% high and 2% for 50 bond lengths, and 1% high and 13% for 53 coordination numbers. Between like materials the Tauc gap did no better than predicting no change. There were too few cases to judge dielectric constant κ. No formation energy or thermal conductivity was compared.", "properties": {"density": {"bar": "met", "least_change_taken_as_resolved": "10%"}, "Young's modulus": {"bar": "missed, with an error in a change of 20%, against a bar of 13% and 44% for predicting no change", "least_change_taken_as_resolved": "22%"}, "refractive index": {"bar": "missed, with an error in a change of 11%, against a bar of 3.5% and 22% for predicting no change", "least_change_taken_as_resolved": "13%"}, "mean bond length": {"bar": "missed, with an error in a change of 2.7% among films, against a bar of 2% and 22% for predicting no change", "least_change_taken_as_resolved": "4%"}, "mean coordination number": {"bar": "missed, with an error in a change of 13% (15% among films), against a bar of 10% and 69% for predicting no change", "least_change_taken_as_resolved": "17%"}}, "failed": {"Tauc gap, between like materials": "an error in a change of 29%, against a bar of 9% and 24% for predicting no change"}}, "atoms_in_the_cell": {"Sb": 40, "Se": 60}, "density_g_per_cm3": 5.216, "youngs_modulus_gpa": 17.087, "mean_coordination": 2.66, "mean_bond_length_angstrom": 2.65, "formation_energy_ev_per_atom": -0.191, "refractive_index": 3.305, "tauc_gap_ev": 1.385, "bulk_modulus_gpa": 14.692, "shear_modulus_gpa": 6.541, "hse06_gap_between_levels_at_gamma_ev": 0.522, "failures": ["It gave no response to a field. Its gap in r²SCAN is under 0.25 eV, which is too narrow for a finite field."], "structure_from_the_learned_potential": {"cubic_cell_side_angstrom": 14.512, "positions_angstrom": {"Sb": [[12.061, 12.983, 8.706], [14.351, 3.933, 14.283], [12.557, 7.564, 0.501], [4.132, 6.919, 3.74], [9.834, 6.011, 11.218], [5.843, 0.51, 6.457], [8.319, 2.788, 8.145], [10.925, 9.009, 13.12], [5.471, 5.8, 0.374], [5.46, 11.906, 14.097], [0.064, 10.62, 10.627], [2.159, 8.184, 7.424], [2.818, 0.605, 4.051], [3.427, 4.577, 6.832], [10.684, 1.808, 14.339], [14.129, 2.596, 3.472], [0.151, 6.69, 11.05], [2.435, 10.554, 4.379], [3.562, 12.79, 11.139], [0.427, 13.675, 1.414], [11.829, 6.351, 7.741], [11.764, 2.445, 7.751], [12.569, 11.47, 5.11], [12.313, 12.869, 13.726], [0.403, 0.715, 7.769], [2.018, 10.095, 0.486], [4.897, 11.546, 7.63], [7.354, 2.355, 11.591], [11.718, 5.449, 4.052], [8.729, 11.57, 5.881], [6.456, 13.807, 2.577], [7.151, 9.053, 11.908], [7.662, 6.314, 3.426], [1.312, 1.058, 12.073], [8.022, 6.937, 7.935], [3.797, 5.186, 10.322], [5.13, 1.73, 0.167], [8.268, 2.6, 4.107], [10.04, 9.526, 3.004], [8.122, 12.104, 9.496]], "Se": [[12.901, 2.161, 13.054], [5.506, 1.89, 4.287], [6.41, 12.36, 4.745], [1.86, 4.156, 8.918], [14.03, 5.17, 2.865], [12.364, 9.124, 4.028], [6.012, 5.509, 5.222], [8.548, 8.127, 13.901], [11.704, 4.813, 9.829], [8.691, 0.612, 2.483], [2.678, 7.269, 11.386], [9.527, 5.351, 6.526], [8.091, 11.475, 12.033], [1.514, 3.644, 12.241], [0.598, 9.852, 6.05], [3.168, 0.229, 13.766], [7.561, 5.352, 10.051], [1.678, 2.696, 5.122], [12.284, 5.591, 13.427], [7.484, 11.805, 1.189], [0.069, 12.671, 8.237], [8.889, 1.055, 6.191], [13.316, 1.543, 9.675], [5.697, 2.574, 8.196], [9.906, 8.118, 9.365], [6.923, 10.036, 8.429], [14.113, 7.914, 8.818], [10.481, 6.87, 2.019], [7.007, 0.47, 13.364], [9.205, 3.634, 12.912], [1.982, 8.565, 2.694], [0.575, 13.667, 3.99], [9.03, 1.031, 9.977], [5.976, 13.522, 9.31], [12.349, 14.117, 1.572], [8.649, 9.053, 5.236], [3.148, 10.839, 9.401], [1.265, 12.221, 12.381], [10.884, 3.158, 3.243], [14.301, 11.028, 1.349], [2.796, 0.552, 9.973], [11.445, 10.779, 7.355], [3.524, 5.084, 1.898], [13.268, 4.284, 6.678], [5.035, 9.431, 13.391], [4.646, 6.508, 8.217], [10.32, 14.287, 12.783], [3.628, 11.885, 1.522], [7.412, 4.512, 1.531], [4.24, 9.27, 5.83], [6.106, 8.077, 2.309], [10.715, 11.065, 0.184], [3.267, 14.097, 6.431], [10.292, 12.324, 3.923], [14.285, 8.83, 12.564], [5.03, 3.771, 13.159], [1.196, 2.053, 1.487], [12.744, 0.59, 6.169], [1.713, 6.263, 5.704], [12.087, 11.444, 10.878]]}}, "structure_relaxed_by_dft": {"cubic_cell_side_angstrom": 14.516, "positions_angstrom": {"Sb": [[12.126, 13.106, 8.754], [14.454, 4.028, 14.33], [12.59, 7.686, 0.474], [3.893, 6.997, 3.867], [9.978, 5.963, 11.327], [5.742, 0.357, 6.306], [7.773, 3.026, 7.974], [10.895, 9.03, 13.074], [5.144, 5.878, 0.489], [5.564, 11.908, 14.106], [0.18, 10.513, 10.636], [2.291, 8.13, 7.448], [2.738, 0.564, 3.928], [3.611, 4.35, 6.825], [10.794, 1.636, 14.32], [14.011, 2.495, 3.558], [0.244, 6.597, 11.026], [2.457, 10.593, 4.423], [3.666, 12.781, 11.261], [0.316, 13.694, 1.304], [11.896, 6.303, 7.735], [11.694, 2.394, 7.868], [12.648, 11.489, 5.193], [12.373, 12.825, 13.423], [0.453, 0.679, 7.794], [2.088, 10.114, 0.327], [4.941, 11.492, 7.757], [7.327, 2.611, 11.636], [11.613, 5.471, 4.006], [8.874, 11.67, 5.937], [6.389, 13.871, 2.562], [7.164, 9.082, 11.853], [7.543, 6.487, 3.387], [1.215, 0.936, 12.098], [8.151, 7.03, 8.063], [3.77, 4.871, 10.337], [5.153, 1.659, 0.14], [8.194, 2.711, 4.043], [10.142, 9.635, 3.007], [8.178, 12.257, 9.556]], "Se": [[12.954, 2.302, 13.086], [5.392, 1.89, 4.253], [6.479, 12.461, 4.751], [1.812, 4.124, 8.76], [13.923, 5.05, 2.856], [12.441, 9.151, 4.07], [5.904, 5.701, 5.22], [8.548, 8.152, 13.874], [11.829, 4.785, 9.857], [8.591, 0.703, 2.441], [2.789, 7.002, 11.475], [9.591, 5.341, 6.665], [8.131, 11.498, 12.055], [1.476, 3.498, 12.155], [0.728, 9.894, 6.216], [3.139, 0.194, 13.813], [7.634, 5.464, 10.158], [1.622, 2.628, 5.108], [12.39, 5.621, 13.5], [7.576, 11.918, 1.223], [0.113, 12.63, 8.314], [8.757, 1.265, 6.203], [13.365, 1.472, 9.722], [5.218, 2.369, 8.244], [10.094, 8.106, 9.412], [7.142, 10.15, 8.402], [14.286, 7.948, 8.835], [10.489, 6.99, 2.015], [7.01, 0.535, 13.197], [9.286, 3.691, 12.953], [1.943, 8.566, 2.775], [0.443, 13.681, 3.884], [8.815, 1.435, 9.786], [5.934, 13.545, 9.258], [12.224, 14.088, 1.387], [8.706, 9.176, 5.199], [3.354, 10.671, 9.619], [1.427, 12.03, 12.52], [10.715, 3.273, 3.041], [14.424, 10.922, 1.388], [2.747, 0.437, 10.011], [11.402, 10.869, 7.411], [3.324, 5.055, 2.16], [13.193, 4.13, 6.636], [5.086, 9.442, 13.393], [4.751, 6.241, 8.288], [10.537, 14.379, 12.417], [3.685, 11.829, 1.478], [7.217, 4.698, 1.496], [4.336, 9.199, 5.688], [5.856, 8.173, 2.393], [10.822, 11.124, 0.09], [3.219, 13.876, 6.222], [10.443, 12.416, 3.956], [14.371, 8.703, 12.571], [4.881, 3.829, 13.317], [1.092, 2.001, 1.54], [12.661, 0.419, 6.336], [1.881, 6.232, 5.621], [12.198, 11.348, 10.887]]}}, "run_times": ["melt and quench on a learned NEP in LAMMPS, and an anneal on PET-MAD-S 1.6, 6 runs (100 atoms): 774 to 1,370 s each on 4 vCPUs (AMD EPYC, Intel Xeon).", "r²SCAN+rVV10 relaxation in VASP, 6 runs (100 atoms): 333 to 1,267 s each on 16 vCPUs (AMD EPYC, Intel Xeon).", "r²SCAN response to a field in VASP, 3 runs (100 atoms): 1,428 to 6,536 s each on 16 vCPUs (AMD EPYC, Intel Xeon).", "r²SCAN+rVV10 force constants in VASP, 3 runs (100 atoms): 419 to 495 s each on 16 vCPUs (AMD EPYC, Intel Xeon).", "r²SCAN+rVV10 elastic constants in VASP, 6 runs (100 atoms): 641 to 1,276 s each on 16 vCPUs (AMD EPYC, Intel Xeon).", "HSE06 levels in VASP, 4 runs (100 atoms): 137 to 197 s each on 16 vCPUs (AMD EPYC, Intel Xeon).", "r²SCAN optical spectrum in VASP, 4 runs (100 atoms): 421 to 654 s each on 16 vCPUs (AMD EPYC, Intel Xeon).", "r²SCAN response to a field in VASP, with no result: 73 s on 16 vCPUs (Intel Xeon)."]}